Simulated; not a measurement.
{"formula": "Ba2ZnSbO6", "space_group": "Fm-3m", "property": "band gap", "method": {"name": "HSE06, without phonons or spin–orbit coupling", "program": "dft", "known_error": "In our tests HSE06 and r²SCAN disagreed on which magnets are half-metals, as on Co₂MnSi and Co₂FeSi, and we have no test of one spin's gap against measurement."}, "notes": ["HSE06 exaggerates a metal's splitting of the spins, and can make a half-metal of one that really has no such gap, or no moments.", "The calculation keeps the crystal's symmetry, so it could miss a gap that needs orbitals or charges to order, or atoms to pair.", "The remaining notes are on the crystal's structure and ground state.", "r²SCAN can give a metal moments that are too large, or that the real one lacks, and can choose the wrong order."], "caution": "The crystal's structure or ground state is in some doubt; see the notes after the results.", "values": {"band_gap_eV": 0.0, "gap_of_one_spin_eV": 3.85, "sizes_of_the_largest_moments_within_atomic_spheres_μB": {"O": 0.17}}, "structure": {"cell": {"a": 8.196}, "sites": [["Ba", "8c", 0.25, 0.25, 0.25], ["Zn", "4a", 0, 0, 0], ["Sb", "4b", 0.5, 0.5, 0.5], ["O", "24e", 0.2572, 0, 0]], "relaxed_in": "r²SCAN", "starting_structure": "a calculated one from the Open Quantum Materials Database"}, "ground_state": {"method": "r²SCAN", "program": "dft", "energy_above_hull_meV_per_atom": 60, "band_gap_eV": 0.0, "band_gap_with_spin_orbit_eV": 0.0, "magnetic_order": "ferromagnetic"}, "notes_on_the_results": {"notes": ["It is a half-metal in HSE06: the majority spin has a gap of 3.85 eV, with the Fermi level about 0.4 eV above the gap's lower edge.", "In r²SCAN it is a half-metal too.", "The remaining notes are on the crystal's structure and ground state.", "The crystal's carriers and moments are those of holes in its anions' p bands. A functional without exact exchange spreads such holes too far, and so can a hybrid on the same symmetric structure. A real crystal would probably trap them, on single anions or in bonds between two, and not be a magnetic metal."]}, "run_times": {"this_property": ["HSE06 single point with band energies (10 atoms, 5×5×5 k-mesh, bands at 8 k-points, spin-polarised): 16 s on 16 vCPUs (AMD EPYC)."]}}